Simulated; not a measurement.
{"property": "capture of carriers at a defect's level", "host": "wurtzite GaN", "formula": "GaN", "space_group": "P6_3mc", "defect": "Cd on a site of Ga next to Li on a site of Ga", "symbol": "Cd_Ga–Li_Ga", "level": "(-2/-3)", "series": ["Capture at the levels of Cd_Ga–Li_Ga in wurtzite GaN", "Capture at the (-2/-3) level of Cd_Ga in wurtzite GaN, alone and with a neighbouring defect", "Capture at the (-2/-3) level of Li_Ga in wurtzite GaN, alone and with a neighbouring defect"], "method": "Every value is calculated by DFT, and not measured, in our plane-wave PAW DFT code. Each is under its method's name: the screened hybrid HSE06; DD-r²SCAN, which is r²SCAN with a share of 1/ε∞ = 0.184 of unscreened exact exchange; the middle-range hybrid HISS; or plain r²SCAN, whose gap is too narrow. The cell has 156 sites, on r²SCAN's lattice, with one mean-value k-point and smooth cutoffs centred on 480 eV (HSE06 and HISS) and 510 eV (DD-r²SCAN and r²SCAN). Each charge's start came from a search of many sites, shapes and spins in r²SCAN and HSE06, on an earlier build. HSE06 relaxed those starts. To find two states that a downhill path joins, one charge's structure is then given the other charge and relaxed. Each method relaxed both states at those spins, and followed each along the line through the minima, with closed shells kept unpolarised. Lower electronic states were searched for at both minima's structures, and not at the other points. The points take a looser SCF tolerance than the default, which moved a test's energy by under 0.2 meV. Where the carrier leaves its orbital on the defect, the difference of the two curves is extended as a straight line. Levels have Kumagai and Oba's correction (Phys. Rev. B 89, 195205), and count from that method's own band edges. The ions beyond the cell are added, as a second vibration that a point charge displaces, to the relaxation energies, Huang–Rhys factors, light, barriers and cross-sections. Cross-sections follow Alkauskas, Yan and Van de Walle (Phys. Rev. B 90, 075202), on each method's anharmonic curves. All take HSE06's electron–phonon coupling with the bands within 26 meV of the edge, uncorrected for the cell's charge, and a point charge's Sommerfeld factor at HSE06's harmonic mean mass. That analysis is by our own code. There is no spin–orbit coupling, dispersion term, vibrational entropy or narrowing of the gap by vibrations.", "lab_check": {"result": "This kind missed most of the marks that were set before it was compared with measurements. Only its levels passed. The figures are HSE06's, mostly for Si, Ge and GaN, and no gate oxide or silicon nitride was checked.", "levels": "Passed in HSE06 and DD-r²SCAN, and missed in the other two. 55 of 57 were found, and missed by 0.13 eV on average (10% of the gap), and by up to 0.67. DD-r²SCAN's missed by 0.13, HISS's by 0.18 and r²SCAN's by 0.28. Differences within a host missed by 0.14 eV, which is 90% of their mean size, though those over 0.2 eV had the right sign in 93% of pairs. The only three in oxides (Ga₂O₃ and ZnO) were all about 0.4 eV too shallow (34 to 71% of their depth). HSE06's gaps of GaN and AlN are 8% too narrow, and the other hybrids' 5 to 16% too wide. Oxides' gaps may be further off.", "relaxation_energies": "Missed. 20 were too large by 0.17 eV on average (53% of the measured mean), as an offset and not a factor, and the other hybrids' were larger still. In GaN about 0.07 eV of that comes from how the measured ones are defined. Changes within a host were good to 28%, and those over 0.1 eV had the right sign in 96% of pairs. Ten phonon energies were 37% too low, largely as they leave out the ions beyond the cell.", "light": "Missed. All 16 energies were too low, by 0.45 eV on average (17%; DD-r²SCAN's missed by 12% and HISS's by 11%) and by up to 1.3 in ZnO, though changes over 0.2 eV within a host all had the right sign. Ten widths in GaN were within 11% on average, but their order was unreliable.", "cross_sections": "Missed badly. 30 of 44 got a value. The 16 that release under three times their relaxation energy were off by a median factor of 10, and by up to 10⁵. The other 14 were off by a median factor of about 6,000, and by up to 10¹⁰ or more, nearly all too low, as were all 7 at attractive centres.", "barriers": "Missed. The cross-sections' own had a value for only 11, which missed by 0.02 eV on average, or as much as their size. Of the 16 classical barriers on the curves, 8 were under 0.1 eV, and the rest were 0.12 to 2.3 eV. So a high barrier or a small cross-section here doesn't show that the real capture is slow."}, "known_error": "A random sample, of 69 levels of 25 defects, was repeated in HSE06 in a cell about twice as large, at one k-point. In gaps over 2 eV the levels moved by 0.3% of the gap on average, the relaxation energies by 1.5% of their mean and the barriers by 5% of theirs. In narrower gaps those were 1.3%, 7% and 27%, the last mostly in a few cases. Cross-sections typically moved under twofold, but at worst by over 10⁵ (in Ge). By the later, fuller set of those repeats, about one in nine distances between the minima, and one in seven Huang–Rhys factors, moved by 10% or more. Searching 26 crossings in all coordinates changed their barriers by about 20% of their mean, and lowered 5 by over 0.1 eV. In a small cell, VASP's HSE06 repeated 172 sums of the two relaxation energies to 0.3% of their mean in the wider gaps, and to 0.5% in the narrower. In one more it ended in another electronic state, and was 55% higher. A barrier that rests on an extended curve is rough. Searching 61 defects again, with three times the random moves, found a lower state at 7 of their 183 stable charges (4%).", "definitions": "Q is the mass-weighted distance along the straight line from the higher charge's minimum (x = 0) to the lower's (x = 1). A charge's relaxation energy is its energy at the other's structure above its own minimum. Its phonon energy is from the cell's curvature along Q about that minimum, and its Huang–Rhys factor counts the phonons in its relaxation. A barrier on the curves is the least classical energy at which the two states meet, with the carrier at its band's edge. Tunnelling or a crossing off the line can make a real activation energy far lower, and a repulsive centre's field adds to it. Marcus's is (released − λ)²/4λ, for the mean relaxation energy λ, where the two are within twofold. A capture is inverted if it releases more than the final charge's relaxation energy. Light's energies are vertical ones, between the level and that band's edge. They're given where they lie in the gap and both charges keep the carrier on the defect, and don't show that it glows. A width is at half height, for a Gaussian. It takes one vibration along the line for all those in the cell, and so is narrower than they would give wherever soft and stiff ones both take part. A cross-section is for direct capture by many phonons alone, into one final structure, and is the coefficient over √(3kT/m), with the density-of-states mass. It leaves out capture through excited or hydrogen-like states, other vibrations, Auger capture and light, so a real one can be far larger. The carrier is taken to be in its band, though many oxides trap holes by themselves. A host's atom between the sites, with an empty site beside it, has sometimes just swung aside by about 1 Å, with its bonds whole. A small v is a vacancy.", "notes_with_values_in_HSE06_unless_they_name_another_method": ["Some of these results are doubtful; see the notes after them."], "band_gap_eV": {"HSE06": 3.21, "DD-r²SCAN": 3.69, "HISS": 4.06, "r²SCAN": 2.36}, "level_above_valence_band_eV": {"HSE06": 1.98, "DD-r²SCAN": 2.27, "HISS": 2.42, "r²SCAN": 1.52}, "distance_between_the_minima_u½Å": {"HSE06": 1.87, "DD-r²SCAN": 1.91, "HISS": 1.99, "r²SCAN": 1.58}, "longest_move_of_an_atom_Å": {"HSE06": 0.14, "DD-r²SCAN": 0.15, "HISS": 0.16, "r²SCAN": 0.1}, "part_of_each_relaxation_energy_from_ions_beyond_the_cell_eV": 0.14, "states": [{"charge": -2, "net_spin_μB": 1, "structure_in_HSE06": "One Li lies on a 4-fold site of Ga, with 4 N at 1.99 to 2.19 Å. One Cd lies on a 4-fold site of Ga, with 4 N at 2.14 to 2.19 Å. Those two atoms are 3.17 Å apart.", "relaxation_energy_eV": {"HSE06": 0.53, "DD-r²SCAN": 0.58, "HISS": 0.69, "r²SCAN": 0.39}, "phonon_energy_meV": {"HSE06": 31, "DD-r²SCAN": 32, "HISS": 34, "r²SCAN": 30}, "Huang_Rhys_factor": {"HSE06": 14.0, "DD-r²SCAN": 15.0, "HISS": 18.0, "r²SCAN": 9.9}}, {"charge": -3, "net_spin_μB": 0, "structure_in_HSE06": "One Li lies on a 4-fold site of Ga, with 4 N at 1.95 to 2.05 Å. One Cd lies on a 4-fold site of Ga, with 4 N at 2.12 to 2.22 Å. Those two atoms are 3.10 Å apart.", "relaxation_energy_eV": {"HSE06": 0.65, "DD-r²SCAN": 0.69, "HISS": 0.79, "r²SCAN": 0.49}, "phonon_energy_meV": {"HSE06": 36, "DD-r²SCAN": 37, "HISS": 39, "r²SCAN": 35}, "Huang_Rhys_factor": {"HSE06": 16.0, "DD-r²SCAN": 16.0, "HISS": 18.0, "r²SCAN": 12.0}}], "electron_capture": {"reaction": "Cd_Ga–Li_Ga(-2) + e⁻ → Cd_Ga–Li_Ga(-3)", "centre": "repulsive", "energy_released_eV": {"HSE06": 1.23, "DD-r²SCAN": 1.42, "HISS": 1.63, "r²SCAN": 0.84}, "barrier_on_the_curves_eV": {"r²SCAN": 0.05}, "Marcus's_barrier_eV": {"HSE06": 0.18, "DD-r²SCAN": 0.24, "HISS": 0.27, "r²SCAN": 0.09}, "emitted_light_eV": {"HSE06": 0.58, "DD-r²SCAN": 0.73, "HISS": 0.84, "r²SCAN": 0.35}, "its_width_at_0_K_eV": {"HSE06": 0.42, "DD-r²SCAN": 0.43, "HISS": 0.45}, "absorbed_light_that_frees_the_carrier_eV": {"HSE06": 1.76, "DD-r²SCAN": 1.99, "HISS": 2.32, "r²SCAN": 1.23}, "direct_multiphonon_cross_section_at_300_K_cm²": {"HSE06": 2.5e-20, "DD-r²SCAN": 6.5e-21, "HISS": 2.7e-21, "r²SCAN": 9.7e-20}, "its_range_among_the_hybrids_in_decades": 1.0, "in_HSE06": {"coupling_eV_per_u½Å": 0.0071, "coupling_taken_at": "Cd_Ga–Li_Ga(-3)", "Sommerfeld_factor_at_300_K": 0.0017, "coefficient_at_300_K_cm³_per_s": 6.5e-13, "cross_section_cm²": {"150 K": 1.6e-21, "450 K": 1.1e-19}, "its_activation_energy_near_300_K_eV": 0.1}}, "hole_capture": {"reaction": "Cd_Ga–Li_Ga(-3) + h⁺ → Cd_Ga–Li_Ga(-2)", "centre": "attractive", "energy_released_eV": {"HSE06": 1.98, "DD-r²SCAN": 2.27, "HISS": 2.42, "r²SCAN": 1.52}, "barrier_rests_on_an_extended_curve_in": "HSE06, DD-r²SCAN, HISS and r²SCAN", "barrier_on_the_curves_eV": {"HSE06": "1.2 to 2.2, by where the extension begins", "DD-r²SCAN": "1.5 to over 2.5, by where the extension begins"}, "Marcus's_barrier_eV": {"HSE06": 0.82, "DD-r²SCAN": 1.07, "HISS": 0.96, "r²SCAN": 0.66}, "emitted_light_eV": {"HSE06": 1.45, "DD-r²SCAN": 1.7, "HISS": 1.74, "r²SCAN": 1.13}, "its_width_at_0_K_eV": {"HSE06": 0.35, "DD-r²SCAN": 0.36, "HISS": 0.4, "r²SCAN": 0.32}, "absorbed_light_that_frees_the_carrier_eV": {"HSE06": 2.63, "DD-r²SCAN": 2.96, "HISS": 3.21, "r²SCAN": 2.01}, "doubts_on_the_cross_section": "An attractive centre often captures much faster through its hydrogen-like states.", "direct_multiphonon_cross_section_at_300_K_cm²": {"HISS": 3.9e-24, "r²SCAN": 1.2e-19}, "in_HSE06": {"coupling_eV_per_u½Å": 0.03, "coupling_taken_at": "Cd_Ga–Li_Ga(-2)", "Sommerfeld_factor_at_300_K": 35.0}}, "agreement_between_methods": {"the_level_lies": {"in the gap's upper half": "HSE06, DD-r²SCAN, HISS and r²SCAN"}, "the_lower_barrier_on_the_curves_is": {"the electron's": "HISS and r²SCAN"}, "the_electron's_capture_is": {"inverted": "HSE06, DD-r²SCAN, HISS and r²SCAN"}, "the_hole's_capture_is": {"inverted": "HSE06, DD-r²SCAN, HISS and r²SCAN"}, "range_of_λ_among_the_hybrids_as_percent_of_its_mean": 23}, "atoms_in_HSE06": {"orbital_that_takes_the_carrier": "By Löwdin's projections at x = 0.5 and one k-point, which can make like atoms differ, it has 62% on N5 (mostly p) and 6% on N3 (mostly p), and 3% on the half of the atoms that is furthest from the defect.", "bonds_and_near_distances_that_change_most_Å_from_-2_to_-3": ["N5–Li1 2.191 → 1.954", "Li1–N2 1.986 → 2.053", "N1–Li1 1.985 → 2.053", "Ga2–N5 1.893 → 1.838", "N5–Ga1 1.894 → 1.838", "N4–Cd1 2.137 → 2.181"], "columns": "atom | place at x = 0, in Å from the defect's middle | move to x = 1, in Å | moments at x = 0 and 1, in μB | Bader charges likewise", "nearest_atoms": ["Li1 | -0.81 0.47 1.28 | 0.10 -0.06 0.04 | 0.02 0.00 | 0.87 0.87", "Cd1 | 0.81 -0.47 -1.28 | 0.04 -0.02 0.08 | 0.05 0.00 | 1.02 0.99", "N1 | -2.37 -0.56 0.61 | -0.01 0.00 0.00 | 0.00 0.00 | -1.74 -1.73", "N2 | -0.69 2.33 0.61 | -0.01 0.01 0.01 | 0.00 0.00 | -1.74 -1.73", "N3 | -0.68 0.39 3.30 | -0.04 0.02 0.07 | 0.05 0.00 | -1.72 -1.73", "N4 | -0.93 0.53 -2.03 | 0.02 -0.01 0.01 | 0.00 0.00 | -1.65 -1.66", "N5 | 1.05 -0.61 0.85 | -0.11 0.06 0.07 | 0.67 0.00 | -1.28 -1.68", "N6 | 0.89 -2.54 -1.99 | 0.00 -0.02 -0.02 | 0.03 0.00 | -1.65 -1.67", "N7 | 2.65 0.49 -1.99 | 0.02 0.01 -0.02 | 0.03 0.00 | -1.65 -1.67", "Ga1 | 0.89 -2.43 1.35 | 0.01 0.09 -0.03 | 0.03 0.00 | 1.69 1.67", "Ga2 | 2.55 0.43 1.36 | -0.07 -0.05 -0.04 | 0.03 0.00 | 1.69 1.67"]}, "curves_in_HSE06": {"columns": "x | Q in u½Å | the cell's energy in eV above its own minimum, of Cd_Ga–Li_Ga(-2) | of Cd_Ga–Li_Ga(-3). Brackets mark a point that the curve leaves out, as one charge's electrons are changing their state there or before it, and a dash one that wasn't obtained.", "points": ["-2.50 | -4.67 | 2.595 | 5.364", "-1.83 | -3.42 | 1.398 | 3.654", "-1.20 | -2.25 | 0.602 | 2.289", "-0.59 | -1.10 | 0.144 | 1.233", "0.00 | 0.00 | 0.000 | 0.505", "0.25 | 0.47 | 0.025 | 0.289", "0.50 | 0.93 | 0.100 | 0.131", "0.75 | 1.40 | 0.222 | 0.033", "1.00 | 1.87 | 0.387 | 0.000", "1.52 | 2.83 | (0.838) | 0.151", "2.02 | 3.77 | (1.414) | 0.622", "2.50 | 4.66 | – | 1.430", "2.97 | 5.53 | – | 2.643"]}, "host_crystal": {"primitive_cell_Å": ["3.1839 0.0000 0.0000", "-1.5920 2.7574 0.0000", "0.0000 0.0000 5.1846"], "supercell_matrix": [[3, -1, 1], [-2, -3, 2], [1, -2, -2]], "nearest_image_Å": 12.6, "means_over_directions_in_r²SCAN": {"optical_permittivity": 5.43, "static_permittivity": 9.95, "mean_longitudinal_optical_phonon_meV": 91}, "masses_of_one_band_and_valley_in_HSE06": {"electron": {"density_of_states": 0.2, "harmonic_mean": 0.2}, "hole": {"density_of_states": 1.4, "harmonic_mean": 0.51}}}, "notes_on_the_results": {"notes_with_values_in_HSE06_unless_they_name_another_method": ["In the search for starts this pair at -2 and -3 lay above its separated parts at every Fermi level, so there it isn't bound, and would last only while they can't move.", "In HSE06 and DD-r²SCAN the range of the hole's barrier includes an extension from a point at which two orbitals seem to mix, which tends to be too high."]}, "run_times": ["HSE06 relaxation and search for lower electronic states in our DFT code, 3 runs (156 atoms): 20 to 40 s each on one H100.", "HSE06 in our DFT code: both charges' relaxations, the points of both curves, and the searches for lower electronic states (156 atoms): 175 s on one H100.", "HSE06 relaxation of the perfect supercell, and band edges in the primitive cell, in our DFT code (156 atoms): 19 s on one H200.", "HSE06 electron–phonon couplings with the band edges in our DFT code (156 atoms): 134 s on one H100.", "DD-r²SCAN in our DFT code: both charges' relaxations, the points of both curves, and the searches for lower electronic states (156 atoms): 208 s on one H100.", "DD-r²SCAN relaxation of the perfect supercell, and band edges in the primitive cell, in our DFT code (156 atoms): 17 s on one H200.", "HISS in our DFT code: both charges' relaxations, the points of both curves, and the searches for lower electronic states (156 atoms): 241 s on one H100.", "HISS relaxation of the perfect supercell, and band edges in the primitive cell, in our DFT code (156 atoms): 28 s on one H200.", "r²SCAN in our DFT code: both charges' relaxations, the points of both curves, and the searches for lower electronic states (156 atoms): 775 s on 32 vCPUs (AMD EPYC 9755).", "r²SCAN relaxation of the perfect supercell, and band edges in the primitive cell, in our DFT code (156 atoms): 12 s on one H200."]}